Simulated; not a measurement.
{"formula": "Bi(TeO3)F", "space_group": "Pca2_1", "property": "large polarons", "method": {"name": "r²SCAN, by Fröhlich's model and Feynman's solution of it, from the band masses, the Born charges and the vibrations at Γ", "program": "dft", "known_error": "In our tests on six simple semiconductors and halides, the electrons' coupling lay within 20% of the value that follows from measurements in five (listed by Devreese, arXiv:cond-mat/0004497) and was half of it in CuCl (whose measured phonon we took from memory), and holes, edges of d or f bands and compounds of Pb, Bi or Po weren't tested."}, "notes": ["Spin–orbit coupling is left out. Where an edge is made of the levels of Bi or Te, other than s levels, it can change that carrier's mass severalfold, and the other values change with the mass.", "Masses are in electron masses, at the polar phonons' energy from each band edge, and α is the Fröhlich coupling. The model leaves out short-range forces, which can trap a carrier whatever its α.", "Here k is in the reciprocal vectors of the cell that is given.", "The remaining notes are on the crystal's structure and ground state.", "With spin–orbit coupling a gap in r²SCAN is usually too narrow, so it needn't be nearer the real one than the gap without."], "values": {"electron_frohlich_coupling": null, "electron_polaron_binding_meV": null, "electron_polaron_mass_m_e": null, "hole_frohlich_coupling": 7.02, "hole_polaron_binding_meV": null, "hole_polaron_mass_m_e": null, "mean_longitudinal_polar_phonon_meV": 43}, "structure": {"cell": {"a": 6.718, "b": 7.147, "c": 7.597}, "sites": [["Bi", "4a", 0.1512, 0.1601, 0], ["Te", "4a", 0.1893, 0.6453, 0.1773], ["O", "4a", 0.0582, 0.2309, 0.7041], ["O", "4a", 0.0871, 0.4667, 0.0174], ["O", "4a", 0.2042, 0.8239, 0.5195], ["F", "4a", 0.0748, 0.1579, 0.3124]], "relaxed_in": "r²SCAN", "starting_structure": "a guess, made by putting other elements into another crystal's structure, and relaxing or resizing it with learned potentials"}, "ground_state": {"method": "r²SCAN", "program": "dft", "energy_above_hull_meV_per_atom": 0, "magnetic_order": "none"}, "notes_on_the_results": {"notes": ["ε∞ is 4.60 and ε₀ is 34.0, and 1/ε∞ − 1/ε₀, as a mean over directions, is 0.185. The longitudinal polar modes that screen most lie between 18 and 92 meV. One mean stands for them only roughly.", "Electrons, at a point near k = (0.3, 0.5, 0): the conductivity mass is 1.7, and α uses ⟨√m⟩² = 2.0. Summed over the polar modes, α is 4.94, and with a mean phonon of 43 meV the length √(ħ/2mω) is 6.6 Å. The polaron is bound by 229 meV, and its mass is 13. With the band's anisotropy, the coupling adds to the polaron's mass, to first order, as α = 6.75 would in a round band. By direction and band, the masses run from about 1.1 to 21 or more, so one mass stands for them only roughly. The polaron's mass is unsure, since at so strong a coupling it rises steeply with any error in α, and the carrier may trap itself. None of these numbers for the electrons counts as a value, since in some directions their band turns back short of the energy at which its mass is fitted, so that the fitted masses jump from one direction to the next.", "Holes, at a point near k = (0.13, 0.5, 0): the conductivity mass is 3.7, and α uses ⟨√m⟩² = 4.1. Summed over the polar modes, α is 7.02, and with a mean phonon of 43 meV the length √(ħ/2mω) is 4.7 Å. The polaron is bound by 349 meV, and its mass is 64. With the band's anisotropy, the coupling adds to the polaron's mass, to first order, as α = 7.83 would in a round band. By direction and band, the masses run from about 2.4 to 8.2 or more, so one mass stands for them only roughly. The polaron's binding and mass count as no value, since so strongly coupled a carrier may well trap itself and hop, which a large polaron's model doesn't describe.", "Each band within 0.12 eV of an edge is calculated out to 0.4 Å⁻¹ from it, and interpolated smoothly between the calculated directions. The conductivity mass is from the carriers' mean squared speed in those bands, by Boltzmann's weights. Their kT is set to two fifths of the phonons' energy, so that a parabolic band's current would be carried at that energy.", "For the coupling and the range of masses, a band is taken as a parabola in each direction, which understates α and the polaron's mass where it flattens further out. Where it doesn't reach the phonons' energy, the parabola is fitted where it comes nearest to that, and is rough. In the coupling, a split-off band counts by its Boltzmann factor at 300 K, or is left out if it's over 0.04 eV away and flat in some direction. A polaron's mass is the conductivity mass times the factor that Feynman's whole solution gives for the ellipsoid that best fits its band.", "The remaining notes are on the crystal's structure and ground state.", "Without spin–orbit coupling, a wide gap in r²SCAN of an oxide of Bi is typically within about 10% of the measured edge of absorption."]}, "run_times": {"this_property": ["r²SCAN DFPT Γ-point phonons, permittivity and Born charges with their ground state (24 atoms, 36 k-points, further k-points of its own for the field's response): 2.2 min on 16 vCPUs (Intel Xeon).", "r²SCAN DFPT Γ-point phonons with their ground state (24 atoms, 96 k-points): 4.8 min on 16 vCPUs (Intel Xeon).", "r²SCAN single point with band energies, 2 runs (24 atoms, 36 k-points): 38 s (bands at 99 k-points) and 1.9 min (bands at 98 k-points) on 16 vCPUs (Intel Xeon).", "r²SCAN single point with band energies (24 atoms, 36 k-points, bands at 1 k-point): 23 s on 4 vCPUs (Intel Xeon).", "Together these used 2.5 vCPU-hours."]}}